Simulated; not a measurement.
{"formula": "WRu2Ir", "space_group": "Ama2", "property": "electric field gradients and quadrupole couplings", "method": {"name": "r²SCAN", "program": "dft", "known_error": "These runs use's own PAW data, which differ from the ground state's."}, "notes": ["The gradients are for atoms at rest. Vzz is the tensor's principal value of largest size. A coupling is the size of eQVzz/h, for the isotope's tabulated quadrupole moment Q (Stone, IAEA, INDC(NDS)-0833, 2021). A site's number counts its element's sites in the structure's order.", "Spin–orbit coupling is left out, which can move the gradients at and beside W and Ir. In our tests it moved some heavy elements' by next to nothing, and Bi's in Bi₂Se₃ by over half.", "We haven't compared a gradient at W with measurement, so the known error doesn't cover it."], "caution": "Some of these results are doubtful; see the notes after them.", "structure": {"cell": {"a": 4.354, "b": 9.502, "c": 5.473}, "sites": [["W", "4b", 0.25, 0.1675, 0], ["Ru", "4b", 0.25, 0.1666, 0.4978], ["Ru", "4b", 0.25, 0.4159, 0.7488], ["Ir", "4b", 0.25, 0.4165, 0.2465]], "relaxed_in": "r²SCAN", "starting_structure": "a calculated one from the Open Quantum Materials Database"}, "values": {"sites": {"W": {"Vzz_1e21_V_per_m2": -7.66, "asymmetry": 0.07}, "Ru1": {"Vzz_1e21_V_per_m2": -4.55, "asymmetry": 0.09, "isotope": "101Ru", "quadrupole_coupling_size_MHz": 50.6, "highest_NQR_line_MHz": 15.2}, "Ru2": {"Vzz_1e21_V_per_m2": -4.13, "asymmetry": 0.11, "isotope": "101Ru", "quadrupole_coupling_size_MHz": 46.0, "highest_NQR_line_MHz": 13.8}, "Ir": {"Vzz_1e21_V_per_m2": -8.69, "asymmetry": 0.33, "Vzz_axis": "along a", "isotope": "191Ir", "quadrupole_coupling_size_MHz": 171, "highest_NQR_line_MHz": 87.3}}}, "ground_state": {"method": "r²SCAN", "program": "dft", "energy_above_hull_meV_per_atom": 13, "magnetic_order": "none"}, "notes_on_the_results": {"notes": ["By Löwdin's projections in the DFT code, Ir's d orbitals hold 7.83 electrons, and dxy + dx²−y² − (dxz + dyz)/2 − dz² is +0.01, with z along the axis of Vzz. These counts move charge from anions to cations, so they compare only between sites with like neighbours, and to about 0.03 electron. A positive imbalance makes Vzz more positive, but uneven p orbitals, which aren't counted, often outweigh it.", "The gradient at Ir is less sure than the known error says.", "At W, Ru1 and Ru2, a coarser mesh of k-points may change the gradient by up to a quarter, or by 0.04 × 10²¹ V/m² where it is small.", "The remaining notes are on the crystal's structure and ground state.", "The crystal lies 13 meV per atom above another structure of this formula, one built by analogy with a form of WOs₂Ir, in space group Cmcm."]}, "run_times": {"this_property": ["r²SCAN single point with electric field gradients (8 atoms, 3,510 k-points): 4.0 min on 4 vCPUs (Intel Xeon).", "r²SCAN single point with electric field gradients on a coarser k-mesh as a check (8 atoms, 1,728 k-points): 1.7 min on 4 vCPUs (Intel Xeon).", "r²SCAN single point (8 atoms, 864 k-points): 38 s on 4 vCPUs (AMD EPYC).", "Together these used 25 vCPU-minutes."]}}